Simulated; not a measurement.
{"formula": "CuVF6", "space_group": "P-1", "property": "effective masses", "method": {"name": "r²SCAN without spin–orbit coupling or phonons, as the bare bands' conductivity masses, averaged over each edge's carriers at 300 K", "program": "The DFT code and BoltzTraP2 26.3.1", "known_error": "We have no test on magnets or on bands as narrow as its electrons' and holes', whose masses depend strongly on the functional, and whose real carriers often hop as small polarons."}, "notes": ["A carrier's mass is the harmonic mean over directions.", "The distance to the next band is the least at one k-point, among the states within 0.1 eV of the edge.", "A density-of-states mass is that of one band with both spins which would hold as many carriers.", "The moments are held in their order, which a real crystal may have lost at 300 K. Another order, even of nearly the same energy, can halve or double a heavy mass.", "Coordinates of k are in the reciprocal axes of the conventional cell.", "The remaining notes are on the crystal's structure and ground state.", "r²SCAN can choose the wrong magnetic order, or give one to a crystal that really has none."], "caution": "Some of these results are doubtful; see the notes after them.", "structure": {"cell": {"a": 4.877, "b": 4.982, "c": 5.212, "alpha": 116.43, "beta": 89.97, "gamma": 117.69}, "sites": [["Cu", "1a", 0, 0, 0], ["V", "1f", 0.5, 0, 0.5], ["F", "2i", 0.1286, 0.8819, 0.2614], ["F", "2i", 0.2612, 0.8753, 0.7536], ["F", "2i", 0.4114, 0.5625, 0.2769]], "relaxed_in": "r²SCAN", "starting_structure": "a calculated one, made by putting other elements into a structure from the Materials Project or the Crystallography Open Database and relaxing it with the learned potential PET-OMat"}, "values": {"electron_mass_mₑ": 3.5, "electron_masses_by_direction_mₑ": {"at 8° from [10−1]": 1.8, "at 12° from [101]": 4.4, "at 3° from the normal to the ac plane": 15}, "electron_density_of_states_mass_mₑ": 3.8, "effective_density_of_conduction_states_at_300_K_per_cm3": 1.8e+20, "conduction_bottom_at": "near k = (−0.51, 0.21, 0.5)", "distance_to_the_next_conduction_band_of_its_spin_eV": 0.3, "distance_to_the_conduction_bottom_of_the_other_spin_eV": 1.05, "hole_mass_mₑ": 6.6, "hole_masses_by_direction_mₑ": {"at 3° from c": 3.3, "at 15° from a": 12, "at 15° from the normal to the ac plane": 15}, "hole_density_of_states_mass_mₑ": 7.5, "effective_density_of_valence_states_at_300_K_per_cm3": 5.2e+20, "valence_top_at": "near k = (0.39, −0.16, 0.46)", "distance_to_the_next_valence_band_of_its_spin_eV": 0.43, "distance_to_the_valence_top_of_the_other_spin_eV": 1.37}, "ground_state": {"method": "r²SCAN", "program": "dft", "energy_above_hull_meV_per_atom": 0, "magnetic_order": "ferrimagnetic"}, "notes_on_the_results": {"notes": ["The valence band comes within 0.02 eV of its top at a point near k = (−0.51, 0.21, 0.5) too.", "The gap of these bands, 0.59 eV, is well under HSE06's, 3.41, but HSE06 can overstate the gaps of such compounds, so either may be the nearer.", "The real crystal may be a metal, without these band edges.", "The remaining notes are on the crystal's structure and ground state.", "Without a U, the gap in r²SCAN of a compound with moments on an open d shell can be several times too narrow."]}, "run_times": {"this_property": ["r²SCAN single point with band energies, 6 runs (8 atoms, 384 k-points, spin-polarised): from 11 s (bands at 1 k-point) to 20 s (bands at 290 k-points) on 16 vCPUs (AMD EPYC), summing to 99 s.", "BoltzTraP2, band interpolation and Boltzmann transport (8 atoms, 4 bands, 661 irreducible k-points): 23 s on 4 vCPUs (AMD EPYC).", "Together these used 28 vCPU-minutes."]}}